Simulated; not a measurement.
{"formula": "Ca2Sb2S5", "space_group": "P2_1/c", "property": "point defect", "of": {"defect": "Co on Sb's site", "site": ["Sb", "4e", 0.3846, 0.6596, 0.9467]}, "method": {"name": "r²SCAN+rVV10 supercell at one k-point, searched from several starting structures in PBEsol, corrected for its size, and set against HSE06's band edges", "program": "VASP 6.6.1, with our DFT code for the band edges and the permittivity, and pydefect 0.10.1 for the correction", "known_error": "Twenty-nine levels of Ti to Cu, nearly all in tetrahedral semiconductors, were 0.2 eV from measured ones on average, but both in gaps of over 3.5 eV were 0.8 too high; formation energies were 0.5 eV off for Schottky and Frenkel pairs, nearly all in halides, and a like calculation of neutral oxygen vacancies was 0.8 eV off."}, "notes": ["Charges from +2 to −4 were calculated, in a supercell of 72 atoms whose images lie 11.4 Å apart. There, at one mean-value k-point, away from Γ, VASP relaxed 44 defect structures with PBEsol, and then, with r²SCAN+rVV10, the best at each charge that the defect held. A relaxation stops, often at its first step in the second functional, once it is predicted to gain under 4 meV more in the first or 8 meV in the second, and that gain is counted. One that runs out of steps may have up to 50 meV left. The size correction (after Kumagai and Oba) uses a static permittivity of 12.1 to 19.0 by axis. Of two sites it is on the one that is lowest at a charge of 0, by 0.41 eV in PBEsol. Its other charges were started only there, and on another site its levels may differ.", "An electron that might trap itself beside it wasn't sought. Only the nearest neighbours are listed, so longer bonds may be left out.", "The remaining notes are on the crystal's structure and ground state.", "The gap in r²SCAN+rVV10 is typically 20 to 30% too narrow, by our tests."], "caution": "Some of these results are doubtful; see the notes after them.", "structure": {"cell": {"a": 15.04, "b": 5.689, "c": 11.33, "beta": 111.17}, "sites": [["Ca", "4e", 0.1059, 0.2211, 0.3068], ["Ca", "4e", 0.3342, 0.231, 0.1672], ["Sb", "4e", 0.124, 0.7421, 0.5721], ["Sb", "4e", 0.3846, 0.6596, 0.9467], ["S", "4e", 0.0976, 0.7225, 0.2754], ["S", "4e", 0.1209, 0.191, 0.0633], ["S", "4e", 0.2983, 0.7309, 0.1581], ["S", "4e", 0.3044, 0.2206, 0.4033], ["S", "4e", 0.4998, 0.0111, 0.6534]], "relaxed_in": "r²SCAN+rVV10", "starting_structure": "a measured one from the Crystallography Open Database"}, "values": {"stable_charges": null, "transition_levels": null, "formation_energy_with_fermi_level_at_valence_band_top_eV": null, "formation_energy_with_fermi_level_in_mid_gap_eV": null}, "ground_state": {"method": "r²SCAN+rVV10", "program": "our DFT code", "energy_above_hull_meV_per_atom": 1, "magnetic_order": "none"}, "notes_on_the_results": {"notes": ["The band edges are HSE06's, by our DFT code, 2.1 eV apart. Aligned by the mean electrostatic potential, HSE06's valence-band top lies 0.21 eV below r²SCAN+rVV10's, and its conduction-band bottom 0.21 eV above r²SCAN+rVV10's, whose gap is 1.72 eV with the supercell's settings. These values leave out spin–orbit coupling, which narrows the ground state's gap by 0.05 eV. Unless it is said below, a deep level stays put while those edges move, so its depth changes by that edge's shift.", "The defect's levels aren't settled, since at a charge of −4 a run didn't finish or didn't settle.", "The study goes on without counting those runs of the defect, so none of the numbers below is settled. As the Fermi level rises through the gap, the defect's charge goes from 0 to −1, then −2. (0/−1) lies 0.60 eV above the valence-band top and 1.54 eV below the conduction-band bottom. (−1/−2) lies 1.98 eV above the valence-band top and 0.16 eV below the conduction-band bottom.", "At a charge of 0, with two unpaired electrons and 93% of the atoms' spin on one Co, it has 4 S at 2.18 to 2.31 Å, where Sb had 3 S at 2.44 to 2.55 Å, and lies 0.7 Å off the site. At a charge of −1, with three unpaired electrons and 89% of the atoms' spin on one Co, it has 4 S at 2.27 to 2.44 Å, where Sb had 3 S at 2.44 to 2.55 Å, and lies 0.6 Å off the site. At a charge of −2, with two unpaired electrons and 95% of the atoms' spin on one Co, it has 3 S at 2.21 to 2.26 Å and 1 Sb at 2.56 Å, where Sb had 3 S at 2.44 to 2.55 Å, and lies 1.0 Å off the site.", "Formation energy, not settled: 1.56 eV with the Fermi level in mid-gap (2.03 eV at the valence-band top and 0.33 eV at the conduction-band bottom), under the conditions of growth that favour the defect most, with chemical potentials, counted from the elements at 0 K, of −0.89 eV for Co and −0.33 eV for Sb, in equilibrium with solid Sb₂S₃ from the Materials Project, solid CoS₂ from the Materials Project and solid Co₃S₄ from the Materials Project.", "At a charge of 0 the defect can capture an electron from the conduction-band bottom, which frees 1.54 eV. Its luminescence isn't settled, since its levels aren't, so these numbers are only for information. The atoms then move, by 3.5 amu^½ Å in mass-weighted distance, and give 0.53 eV to phonons, so the emission peaks at 1.01 eV. Of that relaxation, 0.12 eV is the correction for the cell's size, mostly for the ions' polarisation beyond it. The motion and its forces are only those within the cell. By the forces that set off that motion, the phonons' mean energy is 32 meV, and so the Huang–Rhys factor is 17. That makes the band 0.30 eV wide at half its height in the cold, and 0.41 eV at 300 K. The two states' parabolas cross 0.48 eV up, which is the classical barrier to capture without light. Any error in HSE06's gap passes into these energies.", "At a charge of −4 at least one starting structure didn't settle, or rearranged the whole cell, and is left out. Where Co has a partly filled d or f shell, its levels are less sure, since r²SCAN misplaces such a shell. That near the conduction-band bottom, and at so high a charge, (−1/−2) may not lie in the gap at all, given the error of the correction for the cell's size."]}, "run_times": {"this_property": ["Our DFT code, r²SCAN single point (36 atoms, 12 k-points): 28 s on 4 vCPUs (AMD EPYC).", "Our DFT code, r²SCAN single point (36 atoms, 48 k-points): 23 s on 16 vCPUs (AMD EPYC).", "Our DFT code, r²SCAN single point with band energies, 6 runs (36 atoms, 12 k-points): from 13 s (bands at 10 k-points) to 52 s (bands at 60 k-points) on 16 vCPUs (AMD EPYC), summing to 2.6 min.", "Our DFT code, HSE06 single point with band energies (36 atoms, 12 k-points, bands at 2 k-points): 3.6 min on 32 vCPUs (Intel Xeon).", "Our DFT code, r²SCAN single point with band energies (36 atoms, 30 k-points, bands at 4 k-points): 25 s on 16 vCPUs (Intel Xeon).", "Our DFT code, r²SCAN DFPT Γ-point phonons, permittivity and Born charges with their ground state (36 atoms, 18 k-points): 92 min on 16 vCPUs (Intel Xeon).", "pydefect, finite-size charge corrections, 48 runs: 1 to 3 s each on 4 vCPUs, summing to 98 s.", "Its runs, timed or not, include those on the perfect crystal, and any on an element, but not those behind its hull of competing phases."]}}